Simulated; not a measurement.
{"formula": "Fe2AuO", "space_group": "Ima2", "property": "relaxed structure and formation energy", "method": {"name": "r²SCAN", "program": "dft", "known_error": "On magnetic metals in our tests, it missed measured formation enthalpies by 0.08 eV per atom and volumes by 2% on average. Its competing phases and elements may have used any of our builds. Put on one zero, their energies agreed within 0.13 meV per atom in nine of ten, but about one magnetic run in fifty ended in another state."}, "notes": ["A learned potential took the relaxation's first steps, and DFT finished it. No distortion of lower symmetry was looked for, except any that an order of spins or orbitals brings, so the crystal may be unstable against one.", "The hull is built from a list of measured and predicted phases of these elements, in the same method. Most of those were relaxed by a learned potential and then loosely by DFT, which in a few left the potential's cell as it was.", "In our tests the cohesive energies of 22 transition metals missed by 0.4 eV per atom on average, and a compound carries its elements' errors in proportion.", "The states at the Fermi level are averaged over about 0.1 eV.", "A label such as Fe1 counts that element's sites, in the structure's order.", "The formation energy is relative to ferromagnetic bcc Fe, fcc Au and O₂ molecules.", "Our list of phases has no other structure of this formula, so none was compared.", "r²SCAN can give a metal moments that are too large, or that the real one lacks, and can choose the wrong order.", "r²SCAN puts the magnetic metals Cr, Fe and Co too low in energy beside many of their compounds, so this crystal's energy above the hull may be too high."], "structure": {"cell": {"a": 5.675, "b": 9.415, "c": 4.007}, "sites": [["Fe", "4a", 0, 0, 0], ["Fe", "4b", 0.25, 0.1363, 0.4274], ["Au", "4b", 0.25, 0.6455, 0.9829], ["O", "4b", 0.25, 0.1463, 0.9282]], "relaxed_in": "r²SCAN", "before_relaxation": {"source": "a calculated one from the Alexandria database", "space_group": "I-42d", "cell": {"a": 6.001, "c": 7.317}, "sites": [["Fe", "8d", 0.3424, 0.25, 0.125], ["Au", "4a", 0, 0, 0], ["O", "4b", 0, 0, 0.5]]}}, "values": {"formation_energy_eV_per_atom": -0.481, "energy_above_hull_meV_per_atom": 236, "cohesive_energy_eV_per_atom": 4.38, "band_gap_eV": 0.0, "states_at_fermi_level_per_eV_per_atom": 0.34, "unenhanced_sommerfeld_coefficient_mJ_per_K2_per_mol_of_atoms": 0.81, "density_g_per_cm3": 10.07, "volume_Å3_per_atom": 13.38, "magnetic_order": "ferromagnetic", "kind_of_order_is_decided_in_this_method": true, "net_moment_μB_per_formula_unit": 6.93, "formation_energy_with_spin_orbit_eV_per_atom": -0.485, "band_gap_with_spin_orbit_eV": 0.0, "states_at_fermi_level_with_spin_orbit_per_eV_per_atom": 0.35, "dimensions_of_bonding": 3, "is_polar": true, "nearest_neighbours_Å": {"Fe–O": 2.0, "Fe–Au": 2.66}, "neighbours": {"Fe1": "2 O at 2.00 Å (163° apart), 4 Fe (2 at 2.57 and 2 at 2.84 Å) and 4 Au (2 at 2.76 and 2 at 2.86 Å)", "Fe2": "3 O (1 at 2.00, 1 at 2.01 and 1 at 2.05 Å), 6 Fe (2 at 2.57, 2 at 2.93 and 2 at 2.99 Å) and 3 Au (1 at 2.66 and 2 at 2.85 Å)", "Au": "7 Fe at 2.66 to 2.86 Å and 2 Au at 2.81 Å", "O": "5 Fe (3 at 2.00, 1 at 2.01 and 1 at 2.05 Å) [distorted OFe₅ trigonal bipyramid]"}, "lowest_mixture_of_other_formulas": [{"formula": "Fe3O4", "space_group": "Fd-3m", "share_of_atoms": 0.438, "formation_energy_eV_per_atom": -1.639, "structure_is_from": "the Materials Project"}, {"formula": "Fe", "share_of_atoms": 0.312}, {"formula": "Au", "share_of_atoms": 0.25}], "energy_above_that_mixture_meV_per_atom": 236}, "notes_on_the_results": {"notes": ["The values with spin–orbit coupling rest on a further run, with no atom moved and the spins started along c. All the others leave it out. The coupling's change in the states at the Fermi level is only rough, above all near a band's edge, since its tetrahedra aren't corrected for the bands' curvature. The states vary steeply with energy near the Fermi level, so their average can be far from the density at that level itself.", "The crystal's relaxation began in space group I-42d with 8 atoms in the primitive cell, and didn't keep that symmetry.", "Through its 2 O, Fe1 shares corners with 8 Fe (Fe–O–Fe 80 to 134°). Through its 3 O, Fe2 shares edges with 2 Fe, and corners with 8 Fe (Fe–O–Fe 80 to 175°). That count leaves out Au."]}, "run_times": {"relaxation_and_ground_state": ["The learned potential PET-OMat, first guess at the structure, which DFT may not use (8 atoms): 8 s on 4 vCPUs (AMD EPYC).", "r²SCAN single point, 7 runs (8 atoms): from 6 s (384 k-points, light settings) to 64 s (720 k-points, spin-polarised) on 4 vCPUs, summing to 3.1 min.", "r²SCAN single point, 17 runs (spin-polarised): from 14 s (16 atoms, 192 k-points, light settings) to 40 s (8 atoms, 864 k-points) on 16 vCPUs (AMD EPYC), summing to 6.8 min.", "r²SCAN relaxation, 12 runs (spin-polarised): from 7 s (8 atoms, 7×7×7 k-mesh, 2 steps) to 3.6 min (16 atoms, 360 k-points, 14 steps) on 16 vCPUs (AMD EPYC), summing to 14 min.", "r²SCAN single point, 15 runs (spin-polarised, light settings): from 70 s (8 atoms, 360 k-points) to 13 min (16 atoms, 180 k-points) on 4 vCPUs (Intel Xeon), summing to 58 min.", "r²SCAN single point (8 atoms, 360 k-points, spin-polarised, light settings): 2.3 min on 16 vCPUs (Intel Xeon).", "r²SCAN single point with band energies, 2 runs (8 atoms, 864 k-points, bands at 281 k-points, spin-polarised): 43 to 58 s each on 16 vCPUs (AMD EPYC).", "r²SCAN single point with density of states (8 atoms, 147 k-points, 1,176-point k-mesh for the density of states, spin-polarised): 33 s on 16 vCPUs (AMD EPYC).", "r²SCAN+SOC single point with density of states (8 atoms, 147 k-points, 1,176-point k-mesh for the density of states): 75 s on 16 vCPUs (AMD EPYC).", "Together these used 11 vCPU-hours."]}}